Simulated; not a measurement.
{"film": "MoSi2", "face": "tetragonal MoSi₂(112)", "precursor": "MoO2Br2", "co_reactants": ["SiH2I2"], "about": "A calculated cycle of thermal atomic layer deposition (ALD), in growth on one face of the film itself, so it says nothing of nucleation on another material. Its values are calculated, and use a measurement only where they say so. The precursor and the process may never have been tried, and volatility wasn't calculated. * marks an adsorbed species, (g) a gas and (s) a solid. Formulas show which atoms are joined, and no multiple bonds.", "caveat": "In rev-vdW-DF2's tests of this slab with Cl, CO and an adatom, a finer k-mesh than the energies' moved an energy of adsorption by up to 0.02 eV (1.8%), a wider cell (where the site was the same) by 0.03 eV (2.3%), and more held layers by 0.09 eV (7.4%), where the percentages are of those energies' mean size. Its outer atoms shift off their symmetric places, in patterns that lie within 0.02 eV a cell of one another. The film is taken to be this form of the crystal, though it may grow in another, or be amorphous.", "series": ["Thermal ALD on tetragonal MoSi₂(112) with SiH2I2, in which the metal's precursor changes", "Thermal ALD on tetragonal MoSi₂(112) from MoO2Br2, in which the co-reactant changes", "Thermal ALD from MoO2Br2 and SiH2I2, in which the film or its face changes"], "conditions": "MoO2Br2 at 10 Pa for 2 s, then SiH2I2 at 100 Pa for 10 s, each followed by 5 s in vacuum.", "method": {"slab": "The slab was cut from the crystal at rev-vdW-DF2's lattice (a = 3.215, c = 7.867 Å), and is 8.3 Å thick, with its lowest 57% of atoms held and Si outermost. In rev-vdW-DF2 it had the lowest surface energy of 19 endings of 9 low-index faces that aren't polar, each in its smallest cell, at chemical potentials midway between those of the film's equilibria with its two neighbouring solids.", "dft": "Plane-wave PAW DFT in our DFT code. Each adsorbed fragment and each step was calculated alone on a slab about 11 to 14 Å wide. Learned potentials proposed poses and paths, and rev-vdW-DF2 gave the structures and the adsorbates' harmonic vibrations. r²SCAN+rVV10, optB88-vdW and RPBE are single points on those. optB88-vdW is close kin to rev-vdW-DF2, so their agreement shows little. RPBE has no dispersion, and can leave a molecule unbound on those structures, which acts as a false barrier to its landing, so its kinetics means little for bulky precursors.", "network": "The steps were listed by rule: the loss of each ligand, the scissions of small fragments, chosen transfers of H and of ligands, and the ways to volatile products. A step outside that list may be faster. A metal complex or silane that any of our cycles doses is taken only in the pose in which it lands, even where a step makes it on the face. Some have a form that is lower by 0.2 to about 2 eV, so such a step can be far too slow.", "rates": "Harmonic transition-state theory, on the adsorbates' own modes less a saddle's lowest, with those under 50 cm⁻¹ raised to that, and ideal gases with their full entropy. There's no tunnelling, and equivalent paths count once. Diffusion and a molecule's landing in its adsorbed state are assumed to have no barrier. An atom joins or leaves a solid, with no barrier, as a bare adatom. On a flat face a lone one usually lies well above the solid, so the last ligand may leave more easily at a real step or island. A metal atom can also do so with one of the face's O, as at a kink, and in a further run with one halogen. Either can give etching, which may or may not be real. Where DFT's layers of a compound film's own elements, or of Al or Zn, gather into islands, atoms also pass straight between those and the solids, which can speed etching as well as growth, though a step's values are a lone adatom's. Other atoms first have to leave theirs.", "simulation": "Our own mean-field rate equations, with 15 sites a nm² and nothing fitted to measurements, ran from the clean face for up to 100 cycles. Residues can go on building up for thousands, so even a growth that isn't marked as still changing may later fall, or stop. By-products never return, one with a metal, Si or B but no C or H leaves no faster than its vapour pressure in that functional allows (where it isn't also a reactant, and the calculated solids and 100 Pa of O2 can make it up; RPBE's is often many powers of ten above the others', and can give false etching), and the face keeps its structure. In a cycle, residues stay on top and block the face, and a solid that their chemical potentials favour is only noted. The precursor was also run by itself, on the steps that all its cycles on this face share, and once more with its metal's carbides, nitrides, oxides and phosphides free to grow and one atomic layer of the film within reach. Any carbon of its own can also become graphite, with no barrier, in a third such run, and in no other. In those three its own O, and its N except on a nitride, are crowded as its other fragments are. No other solid has a surface of its own, so the model can miss the growth of an oxide that ends a real window. The cycles ended sooner only where they repeated exactly, or were very slow to integrate. Any others are marked as still changing if their deposit varied by over 5% plus 0.005 atoms a nm² in the last 30, unless they swing. A swing's mean can depend on the time steps. The metal and each calculated compound of the film's two elements can grow, with no barrier to nucleation or to mixing, though a bare metal atom reaches a compound only through its pure solid, and one atomic layer of the earlier film can react in each cycle, or in the whole of a reactant's run by itself. Many windows rest on that depth. Si or B that nothing takes up stays adsorbed, so its dose limits itself by assumption. Bare foreign adatoms that are under 1e-20 a site name no solid, unless the face also holds islands of them, or bare carbon chains. A gas whose solids weren't calculated is assumed to have another halide's vapour pressure: MoOI4 takes MoOBr4's. In rev-vdW-DF2 at 300 °C, 37 pairs of one metal's like chlorides, bromides and iodides, of which at least one was under 100 Pa, differed by a mean 0.8 powers of ten (6% of the free energy of vaporisation), and Mo's and Rh's fluorides by up to 4.", "crowding": "A fragment's binding weakens as in DFT's layers of it, or of one with the same two or more atoms other than H, and steeply beyond the densest, which a small cell can make too sharp for a large ligand. Any other, and NH3, is raised by the layer's spreading pressure times its van der Waals footprint, and if it's volatile by at most its binding. Any attraction in DFT's layers is left out, unless single atoms gather into islands. A gas with a calculated vapour pressure counts as volatile above 1e-4 Pa, a sharp switch that can itself start or stop the growth. Only this cycle's own layers lend their curves, so another cycle on this face may crowd the same fragment differently. A molecule that may lie on top of the layer takes almost no room, so one that evaporates slowly can pile up past a layer. A metal complex's saddle is raised as its reactants are, and any other by the mean of its two sides. There are no hydrogen bonds between unlike species, so NH3 and H2O are hindered too much. In 5678 of our rev-vdW-DF2 calculations of a fragment or a saddle in a layer of another, made after this rule was chosen, the mean rise was 0.52 eV, and 0.80 eV by this rule, whose mean error was 0.50 eV (77% of the rises' mean size). 40% of those layers were of O, CO, Cl or F, and 75% on pure metals. A full layer can jam, since a step's products need their whole size in it, which can give a false lack of growth. Growth can be very sensitive to those sizes: making one residue 7% smaller cut one cycle's a hundredfold, and giving fragments that differ only in H their own sizes, in place of one, moved some onsets by over 200 K, in several functionals alike. The model also assumes that H crowds only H, that bare metal atoms crowd only each other, that a co-reactant's own O, N, halogen, Si, B, Al or Zn species crowd only each other (but for O beside a halide or oxide precursor), and that all the rest crowd each other. In DFT's layers those groups do crowd each other. The assumption stands in for a real layer's defects and for reactions on top of it, so the groups' amounts can add up to more than a real face holds. One further run has a single group."}, "checks_against_measurements": ["This model missed our pass mark against published processes (70% of each outcome right, and temperatures within 50 K, better than guessing their median and 75% in order). So did an earlier version, whose cases guided its changes. It ran at its own doses, on flat faces, and is fitted to no case, but wasn't built blind to any. Growth counted, self-limited or not, at any temperature that the paper tried, unless one foreign solid stayed favoured. The figures are rev-vdW-DF2's. Its new cases are too few for a pass. Of 6 processes that grew the metal, it grew it in 3, but all of those are just old cases with one more dose. In 6 that grew an oxide or a nitride, it grew no metal, but nothing else either. For 7 precursors, its temperatures of decomposition were a mean 219 K from the published ones (42% of the absolute temperature; +162 K with its sign), or 120 K (23%; +40 K) if their carbon can become graphite, against 85 K for guessing their median. Many of the published ones are only upper bounds, and one is disputed. On the old cases, which are no test of the changes, it grew the metal in 19 of the 24 that did (RPBE in 4, and rev-vdW-DF2 in 2 if every adsorbate crowds every other), and wrongly in 3 of the 11 that didn't. It was off by 78 K (16%; +58 K) in 18 lowest reported temperatures of growth, against 47 K for guessing, and by 267 K (50%; +255 K) in 8 of decomposition, or 126 K (24%; +37 K) with graphite, against 86 K. Temperatures outside 50 to 650 °C count as those ends, and without graphite 9 of the 15 precursors didn't decompose below 650 °C. Most of the processes that grew the metal burn the ligands of Ru, Rh or Ir, and none confirms the model's growth from a chloride, or of a silicide or an aluminide.", "Against the tabulated enthalpies of 26 whole reactions of 12 precursors (halides, carbonyls and RuO₄), for each molecule of precursor, the mean absolute error was 1.57 eV (47% of the mean size) in rev-vdW-DF2, 1.59 (47%) in r²SCAN+rVV10, 1.94 (57%) in optB88-vdW and 1.76 (52%) in RPBE. Every one was too far uphill in every method, so the methods' spread doesn't show this error. VASP repeated three of them in all but RPBE, and was a further 0.05 to 0.36 eV uphill (2% to 13% of the error). In rev-vdW-DF2, 93 differences between them of over 0.3 eV (5.1 on average) were 15% off, and 95% had the right sign. So rev-vdW-DF2 missed our pass mark (0.5 eV and 15%). For 3 that burn two precursors' ligands, the mean absolute error was 5.53 eV (8.9% of the mean size) in rev-vdW-DF2, 4.46 (7.1%) in r²SCAN+rVV10, 5.67 (9.1%) in optB88-vdW and 4.88 (7.8%) in RPBE. So rev-vdW-DF2 missed our pass mark (the same).", "Against 15 barriers of small molecules on Ru, Rh, Ir and NiAl, derived from measurements (three are those of functionals that match molecular beams, one of them RPBE), the mean absolute error was 0.41 eV (46% of the mean size) in rev-vdW-DF2, 0.50 (55%) in r²SCAN+rVV10, 0.35 (39%) in optB88-vdW and 0.16 (18%) in RPBE. On average rev-vdW-DF2 put the 7 from the gas 0.56 eV (77%) too low, the 5 splittings on the surface 0.29 eV (31%) too low and the 3 recombinations 0.28 eV (22%) too high. In rev-vdW-DF2, 29 differences between them of over 0.2 eV (0.87 on average) were 58% off, and 86% had the right sign. So rev-vdW-DF2 missed our pass mark (0.2 eV and 25%, with differences under 50% off and 85% right in sign). RPBE met it. Trends between faces are barely tested. No measured case had a halogen, a precursor or a large ligand, or was on Mo or a silicide.", "Against 9 binding energies of H, O and small molecules on Ru, Rh and Ir, derived from measurements, the mean absolute error was 0.33 eV (29% of the mean size) in rev-vdW-DF2, 0.49 (43%) in r²SCAN+rVV10, 0.33 (29%) in optB88-vdW and 0.29 (25%) in RPBE. In rev-vdW-DF2, all of them were too strong. RPBE's error is mostly that of NH₃ and two alkanes, which it binds too weakly or not at all. In rev-vdW-DF2, 7 differences between them of over 0.2 eV (0.61 on average) were 25% off, and 100% had the right sign. So rev-vdW-DF2 missed our pass mark (0.2 eV and 25%, with differences under 50% off and 85% right in sign). Trends between faces are barely tested. No measured case had a halogen, a precursor or a large ligand, or was on Mo or a compound."], "this_network": {"fragments": 77, "steps": {"with a saddle": 115, "with no saddle on their lowest proposed path": 4, "with an estimated top": 6}, "layers": 9}, "how_steps_are_given": "Each functional's list is the reaction energy and the barrier (electronic, in eV), and log10 of the rate constant per second at 200, 300 and 400 °C. All are for the bare face, and count from reactants that lie apart, so crowding changes them. A rate is the constant times each reactant's coverage, and a landing's is for one site at its dose's pressure. The bonds and the prefactor are rev-vdW-DF2's, and the prefactor goes with the electronic barrier at 300 °C. The lists of fastest steps rank only scissions, chosen transfers and desorption, and not additions or most other reverse steps, which may be faster.", "cycle": {"simulation": "rev-vdW-DF2's at 575 °C", "outcome": "self-limited growth, with solid SiO2 favoured", "its last cycle's balance for each Mo atom, to two figures, without traces but with side reactions, which an endless supply of gas can make huge": "1.2 MoO2Br2(g) + 22 SiH2I2(g) → MoSi2(s) + 0.15 MoOBr2(g) + SiBr2(g) + 16 SiI2(g) + 2.1 SiO(g) + 20 H2(g) + 0.25 I2(g) + 3.6 HI(g) + 6.2 I(g)", "route": "One closed route along that cycle's net flows, for one unit of MoSi2. Others run beside it, so its net reaction needn't be the balance.", "net": {"reaction": "MoO2Br2(g) + 5 SiH2I2(g) → MoSi2(s) + SiBr2(g) + 2 SiO(g) + 5 H2(g) + 10 I(g)", "electronic energy, and free energy at 200, 300 and 400 °C with each gas at 1 bar, in eV": {"rev-vdW-DF2": [19.16, 12.87, 11.61, 10.34], "r²SCAN+rVV10": [20.13, 13.85, 12.59, 11.32], "optB88-vdW": [19.39, 13.11, 11.84, 10.57], "RPBE": [18.53, 12.25, 10.98, 9.72]}, "agreement": "The functionals agree on the sign at 300 °C, where they differ by up to 1.61 eV, or 14% of its mean size.", "by_other_methods": {"about": "Enthalpy at 298 K, partly from measurement. The gases and the solid's free atoms are in each method, in Gaussians, with rev-vdW-DF2's vibrations. The atoms condense by their elements' measured enthalpies of sublimation (CRC Handbook, 2000), and a compound forms from its elements in rev-vdW-DF2. It has no spin–orbit coupling, whose lowering of a heavy atom would put deposition further downhill. No rate or simulation uses it. Against the tabulated enthalpies of 12 reductions of gaseous halides and oxides by H₂, the mean absolute error was 0.46 eV (20% of the mean size) in ωB97M-V, 0.55 (23%) in ωB97M(2) and 0.35 (15%) in CCSD(T). So ωB97M-V missed our pass mark (0.5 eV and 15%). On the 26 reactions by which the slabs' methods were checked, the mean absolute error was 0.72 eV (21% of the mean size) in ωB97M-V, 0.85 (25%) in ωB97M(2) and 0.32 (9.4%) in CCSD(T). On the 3 that burn ligands, the mean absolute error was 1.68 eV (2.7% of the mean size) in ωB97M-V, 1.68 (2.7%) in ωB97M(2) and 0.32 (2.1%) in CCSD(T) (on the 1 that gave a value). No scored case had Rh or Ir.", "enthalpy_at_25_°C_eV": {"CCSD(T)": 17.6, "ωB97M-V": 16.42, "ωB97M(2)": 18.34}}}, "doses": [{"dose": "MoO2Br2", "sum": "MoO2Br2(g) + 3 Si* → MoSi2(s) + SiBr2(g) + 2 O*", "steps": [{"step": "MoO2Br2(g) → MoO2Br2*", "rev-vdW-DF2": [-3.04, 0.0, 3.7, 3.6, 3.6], "r²SCAN+rVV10": [-3.33, 0.0, 3.7, 3.6, 3.6], "optB88-vdW": [-3.1, 0.0, 3.7, 3.6, 3.6], "RPBE": [-1.43, 0.0, 3.7, 3.6, 3.6]}, {"step": "MoO2Br2* → MoO2Br* + Br*", "rev-vdW-DF2": [-1.07, 0.11, 11.5, 11.7, 11.8], "r²SCAN+rVV10": [-1.29, 0.0, 13.0, 13.1, 13.1], "optB88-vdW": [-1.01, 0.15, 11.1, 11.3, 11.5], "RPBE": [-1.37, 0.11, 11.5, 11.7, 11.8], "bonds_at_the_saddle": "Mo–Br 3.33 Å", "log10_prefactor": 12.6}, {"step": "MoO2Br* → MoO2* + Br*", "rev-vdW-DF2": [-0.18, 0.18, 10.4, 10.7, 11.0], "r²SCAN+rVV10": [-0.31, 0.23, 9.8, 10.3, 10.6], "optB88-vdW": [-0.18, 0.2, 10.2, 10.6, 10.9], "RPBE": [-0.35, 0.19, 10.3, 10.7, 10.9], "bonds_at_the_saddle": "Mo–Br 2.94 Å", "log10_prefactor": 12.3}, {"step": "MoO2* → MoO* + O*", "rev-vdW-DF2": [0.28, 1.18, 0.2, 2.4, 3.9], "r²SCAN+rVV10": [0.42, 1.35, -1.7, 0.8, 2.6], "optB88-vdW": [0.26, 1.17, 0.2, 2.4, 3.9], "RPBE": [0.41, 1.38, -2.0, 0.6, 2.4], "bonds_at_the_saddle": "Mo–O 2.21 Å", "log10_prefactor": 12.7}, {"step": "MoO* → Mo(s) + O*, as at a kink, with no saddle by assumption", "reaction_energy_eV": {"rev-vdW-DF2": -0.27, "r²SCAN+rVV10": -0.16, "optB88-vdW": -0.31, "RPBE": 0.09}}, {"step": "1/2 Mo(s) + Si* → 1/2 MoSi2(s)", "times": "2", "reaction_energy_eV": {"rev-vdW-DF2": -0.72, "r²SCAN+rVV10": -0.85, "optB88-vdW": -0.66, "RPBE": -0.72}}, {"step": "Br* + Si* → SiBr*", "rev-vdW-DF2": [0.58, 0.79, 3.5, 5.0, 6.0], "r²SCAN+rVV10": [0.55, 0.84, 3.0, 4.6, 5.7], "optB88-vdW": [0.6, 0.75, 4.0, 5.4, 6.4], "RPBE": [0.61, 0.86, 2.8, 4.4, 5.5], "bonds_at_the_saddle": "Si–Br 2.42 Å", "log10_prefactor": 11.9}, {"step": "SiBr* + Br* → SiBr2*", "rev-vdW-DF2": [0.3, 0.46, 7.1, 8.0, 8.6], "r²SCAN+rVV10": [0.35, 0.57, 5.9, 7.0, 7.7], "optB88-vdW": [0.22, 0.4, 7.7, 8.4, 9.0], "RPBE": [0.43, 0.6, 5.5, 6.7, 7.5], "bonds_at_the_saddle": "Br–Si 2.45 Å", "log10_prefactor": 12.0}, {"step": "SiBr2* → SiBr2(g)", "rev-vdW-DF2": [2.22, 2.22, -5.4, -1.5, 1.2], "r²SCAN+rVV10": [2.57, 2.57, -9.2, -4.7, -1.5], "optB88-vdW": [2.19, 2.19, -5.2, -1.3, 1.4], "RPBE": [1.41, 1.41, 3.1, 5.5, 7.2], "log10_prefactor": 18.0}]}, {"dose": "SiH2I2", "sum": "5 SiH2I2(g) + 2 O* → 2 SiO(g) + 5 H2(g) + 10 I(g) + 3 Si*", "steps": [{"step": "SiH2I2(g) → SiH2I2*", "times": "5", "rev-vdW-DF2": [-0.64, 0.0, 4.7, 4.6, 4.6], "r²SCAN+rVV10": [-0.65, 0.0, 4.7, 4.6, 4.6], "optB88-vdW": [-0.71, 0.0, 4.7, 4.6, 4.6], "RPBE": [0.17, 0.17, -1.6, -1.0, -0.6]}, {"step": "SiH2I2* → SiHI2* + H*", "times": "5", "rev-vdW-DF2": [-1.22, 0.23, 10.7, 11.0, 11.2], "r²SCAN+rVV10": [-1.36, 0.29, 10.0, 10.4, 10.7], "optB88-vdW": [-1.23, 0.26, 10.3, 10.7, 11.0], "RPBE": [-1.18, 0.32, 9.7, 10.2, 10.5], "bonds_at_the_saddle": "Si–H 1.58 Å", "log10_prefactor": 13.0}, {"step": "SiHI2* → SiHI* + I*", "times": "5", "rev-vdW-DF2": [-0.49, 0.01, 12.3, 12.3, 12.3], "r²SCAN+rVV10": [-0.57, 0.09, 11.4, 11.5, 11.7], "optB88-vdW": [-0.42, 0.15, 10.8, 11.0, 11.2], "RPBE": [-0.45, 0.17, 10.5, 10.8, 11.0], "bonds_at_the_saddle": "Si–I 2.75 Å", "log10_prefactor": 12.3}, {"step": "SiHI* → SiH* + I*", "times": "5", "rev-vdW-DF2": [-0.33, 0.13, 11.6, 11.8, 12.0], "r²SCAN+rVV10": [-0.4, 0.18, 11.0, 11.3, 11.6], "optB88-vdW": [-0.25, 0.2, 10.8, 11.2, 11.4], "RPBE": [-0.38, 0.17, 11.2, 11.5, 11.7], "bonds_at_the_saddle": "Si–I 2.96 Å", "log10_prefactor": 12.9}, {"step": "SiH* → Si* + H*", "times": "5", "rev-vdW-DF2": [-0.4, 0.44, 8.8, 9.6, 10.1], "r²SCAN+rVV10": [-0.34, 0.53, 7.9, 8.8, 9.5], "optB88-vdW": [-0.42, 0.46, 8.6, 9.4, 10.0], "RPBE": [-0.44, 0.44, 8.8, 9.6, 10.1], "bonds_at_the_saddle": "Si–H 1.57 Å", "log10_prefactor": 13.4}, {"step": "Si* + O* → SiO*", "times": "2", "rev-vdW-DF2": [-0.06, 0.78, 4.6, 6.1, 7.1], "r²SCAN+rVV10": [-0.08, 0.9, 3.3, 4.9, 6.1], "optB88-vdW": [-0.05, 0.71, 5.3, 6.6, 7.6], "RPBE": [-0.17, 0.78, 4.5, 6.0, 7.0], "bonds_at_the_saddle": "O–Si 2.95 Å", "log10_prefactor": 12.9}, {"step": "SiO* → SiO(g)", "times": "2", "rev-vdW-DF2": [2.44, 2.44, -9.0, -4.6, -1.5], "r²SCAN+rVV10": [2.8, 2.8, -12.8, -7.7, -4.2], "optB88-vdW": [2.32, 2.32, -7.7, -3.5, -0.6], "RPBE": [1.97, 1.97, -4.0, -0.4, 2.0], "log10_prefactor": 16.9}, {"step": "2 H* → H2*", "times": "5", "rev-vdW-DF2": [0.98, 1.68, -3.9, -0.9, 1.2], "r²SCAN+rVV10": [1.19, 1.86, -5.8, -2.5, -0.1], "optB88-vdW": [1.0, 1.76, -4.7, -1.6, 0.6], "RPBE": [0.97, 1.75, -4.6, -1.5, 0.7], "bonds_at_the_saddle": "H–H 0.95 Å", "log10_prefactor": 13.8}, {"step": "H2* → H2(g)", "times": "5", "rev-vdW-DF2": [0.06, 0.06, 11.5, 11.4, 11.4], "r²SCAN+rVV10": [0.06, 0.06, 11.5, 11.5, 11.4], "optB88-vdW": [0.08, 0.08, 11.3, 11.3, 11.2], "RPBE": [-0.02, 0.0, 12.3, 12.1, 12.0], "log10_prefactor": 12.0}, {"step": "I* → I(g)", "times": "10", "rev-vdW-DF2": [2.72, 2.72, -14.5, -9.6, -6.1], "r²SCAN+rVV10": [2.79, 2.79, -15.4, -10.2, -6.7], "optB88-vdW": [2.73, 2.73, -14.7, -9.7, -6.2], "RPBE": [2.32, 2.32, -10.3, -6.1, -3.2], "log10_prefactor": 14.3}]}]}, "competing_reactions": {"fastest_steps_of_each_reactant_and_ligand": {"MoO2Br2*": [{"step": "MoO2Br2* → MoO2Br* + Br*", "values": "as above"}, {"step": "MoO2Br2* → MoOBr2* + O*", "rev-vdW-DF2": [-0.57, 0.28, 9.8, 10.3, 10.7], "r²SCAN+rVV10": [-0.82, 0.01, 12.6, 12.6, 12.6], "optB88-vdW": [-0.5, 0.36, 8.9, 9.6, 10.0], "RPBE": [-0.47, 0.4, 8.6, 9.3, 9.8], "bonds_at_the_saddle": "Mo–O 2.54 Å", "log10_prefactor": 12.8}, {"step": "MoO2Br2* + SiI3* → MoO2Br* + SiBrI3*", "note": "In DFT further bonds parted beyond its top.", "rev-vdW-DF2": [0.49, 0.49, 7.5, 8.4, 9.0], "r²SCAN+rVV10": [0.44, 0.59, 6.3, 7.4, 8.1], "optB88-vdW": [0.58, 0.58, 7.1, 8.2, 9.0], "RPBE": [0.23, 0.66, 5.5, 6.8, 7.6], "bonds_at_the_saddle": "Mo–Br 3.45 Å, Br–Si 2.93 Å", "log10_prefactor": 12.7}, {"step": "MoO2Br2* → MoO2Br2(g)", "rev-vdW-DF2": [3.04, 3.04, -13.5, -8.0, -4.2], "r²SCAN+rVV10": [3.33, 3.33, -16.6, -10.6, -6.4], "optB88-vdW": [3.1, 3.1, -14.1, -8.5, -4.6], "RPBE": [1.43, 1.43, 3.7, 6.2, 7.9], "log10_prefactor": 18.8}], "SiH2I2*": [{"step": "SiH2I2* → SiH2I2(g)", "rev-vdW-DF2": [0.64, 0.64, 10.6, 11.6, 12.3], "r²SCAN+rVV10": [0.65, 0.65, 10.5, 11.5, 12.2], "optB88-vdW": [0.71, 0.71, 9.9, 11.0, 11.7], "RPBE": [-0.17, 0.0, 13.0, 13.1, 13.1], "log10_prefactor": 17.2}, {"step": "SiH2I2* → SiHI2* + H*", "values": "as above"}, {"step": "SiH2I2* → SiH2I* + I*", "rev-vdW-DF2": [-1.33, 0.18, 10.6, 10.9, 11.1], "r²SCAN+rVV10": [-1.47, 0.22, 10.2, 10.5, 10.8], "optB88-vdW": [-1.35, 0.23, 10.1, 10.5, 10.7], "RPBE": [-1.36, 0.19, 10.5, 10.8, 11.0], "bonds_at_the_saddle": "Si–I 2.63 Å", "log10_prefactor": 12.5}]}, "the_precursor_alone": {"about": "One dose and purge of the precursor on the clean face at 400 °C, in rev-vdW-DF2's simulation.", "gases_given_off_less_taken_up_per_nm2": {"MoO2Br2(g)": -8.3, "SiBr2(g)": 5.2, "MoOBr3(g)": 2.0, "MoBr4(g)": 0.045, "SiBr4(g)": 0.02, "MoOBr2(g)": 0.007}, "left_on_each_nm2": {"O*": 15, "SiO*": 0.11}, "one_of_its_routes": "1/15 MoSi2(s) + MoO2Br2(g) → 2/15 Mo3Si(s) + 2/3 MoOBr3(g) + 4/3 O*", "steps": [{"step": "MoO2Br2(g) → MoO2Br2*", "values": "as above"}, {"step": "MoO2Br2* → MoOBr2* + O*", "values": "as above"}, {"step": "MoOBr2* → MoBr2* + O*", "rev-vdW-DF2": [-0.62, 0.28, 9.8, 10.3, 10.7], "r²SCAN+rVV10": [-0.61, 0.36, 9.0, 9.7, 10.1], "optB88-vdW": [-0.62, 0.3, 9.7, 10.2, 10.6], "RPBE": [-0.74, 0.27, 10.0, 10.4, 10.8], "bonds_at_the_saddle": "Mo–O 2.25 Å", "log10_prefactor": 12.8}, {"step": "MoBr2* → MoBr* + Br*", "times": "1/3", "rev-vdW-DF2": [-0.04, 0.53, 7.0, 8.0, 8.7], "r²SCAN+rVV10": [0.02, 0.64, 5.8, 7.0, 7.8], "optB88-vdW": [-0.09, 0.51, 7.2, 8.2, 8.8], "RPBE": [-0.21, 0.52, 7.1, 8.0, 8.7], "bonds_at_the_saddle": "Mo–Br 3.16 Å", "log10_prefactor": 12.6}, {"step": "MoBr* → Mo* + Br*", "times": "1/3", "rev-vdW-DF2": [0.69, 0.91, 2.7, 4.4, 5.6], "r²SCAN+rVV10": [0.7, 1.0, 1.8, 3.6, 4.9], "optB88-vdW": [0.69, 0.92, 2.7, 4.4, 5.6], "RPBE": [0.68, 0.97, 2.1, 3.9, 5.2], "bonds_at_the_saddle": "Mo–Br 3.28 Å", "log10_prefactor": 12.4}, {"step": "MoBr2* + Br* → MoBr3*", "times": "2/3", "rev-vdW-DF2": [0.36, 0.44, 7.4, 8.2, 8.8], "r²SCAN+rVV10": [0.48, 0.56, 6.2, 7.2, 8.0], "optB88-vdW": [0.38, 0.45, 7.3, 8.2, 8.8], "RPBE": [0.57, 0.63, 5.4, 6.6, 7.4], "bonds_at_the_saddle": "Mo–Br 2.92 Å", "log10_prefactor": 12.1}, {"step": "MoBr3* + O* → MoOBr3*", "times": "2/3", "note": "In DFT further bonds parted beyond its top.", "rev-vdW-DF2": [0.79, 0.94, 2.5, 4.2, 5.4], "r²SCAN+rVV10": [0.75, 0.91, 2.8, 4.5, 5.7], "optB88-vdW": [0.77, 0.9, 2.8, 4.5, 5.7], "RPBE": [0.91, 0.99, 1.9, 3.7, 5.0], "bonds_at_the_saddle": "Mo–O 2.96 Å", "log10_prefactor": 12.5}, {"step": "MoOBr3* → MoOBr3(g)", "times": "2/3", "rev-vdW-DF2": [3.69, 3.69, -19.2, -12.6, -7.9], "r²SCAN+rVV10": [4.02, 4.02, -22.7, -15.5, -10.4], "optB88-vdW": [3.63, 3.63, -18.6, -12.0, -7.5], "RPBE": [1.96, 1.96, -0.8, 2.6, 5.0], "log10_prefactor": 19.9}, {"step": "Mo* → Mo(s)", "times": "1/3", "reaction_energy_eV": {"rev-vdW-DF2": -0.7, "r²SCAN+rVV10": -0.64, "optB88-vdW": -0.71, "RPBE": -0.48}}, {"step": "3/4 Mo5Si3(s) → 5/4 Mo3Si(s) + Si*", "times": "0.1067", "reaction_energy_eV": {"rev-vdW-DF2": 0.75, "r²SCAN+rVV10": 0.87, "optB88-vdW": 0.73, "RPBE": 0.77}}, {"step": "1/2 Mo(s) + Si* → 1/2 MoSi2(s)", "times": "2/3", "values": "as above"}, {"step": "5/7 MoSi2(s) → 1/7 Mo5Si3(s) + Si*", "times": "0.56", "reaction_energy_eV": {"rev-vdW-DF2": 0.59, "r²SCAN+rVV10": 0.69, "optB88-vdW": 0.53, "RPBE": 0.58}}]}, "by_thermodynamics": {"about": "Each reactant's most favourable overall reaction by itself or with the film, whatever its rate, among the calculated solids and this network's gases, by rev-vdW-DF2's free energy at 300 °C.", "MoO2Br2": {"reaction": "3/2 MoSi2(s) + MoO2Br2(g) → 1/2 Mo5Si3(s) + SiO2(s) + 1/2 SiBr4(g)", "electronic energy, and free energy at 200, 300 and 400 °C with each gas at 1 bar, in eV": {"rev-vdW-DF2": [-4.03, -3.36, -3.23, -3.11], "r²SCAN+rVV10": [-4.63, -3.96, -3.84, -3.71], "optB88-vdW": [-4.32, -3.65, -3.52, -3.4], "RPBE": [-2.99, -2.32, -2.19, -2.07]}, "agreement": "The functionals agree on the sign at 300 °C, where they differ by up to 1.65 eV, or 52% of its mean size."}, "SiH2I2": {"reaction": "SiH2I2(g) → 1/2 Si(s) + 1/2 SiI4(g) + H2(g)", "electronic energy, and free energy at 200, 300 and 400 °C with each gas at 1 bar, in eV": {"rev-vdW-DF2": [-0.11, -0.29, -0.32, -0.35], "r²SCAN+rVV10": [-0.06, -0.24, -0.27, -0.3], "optB88-vdW": [-0.1, -0.27, -0.3, -0.34], "RPBE": [0.06, -0.11, -0.14, -0.17]}, "agreement": "The functionals agree on the sign at 300 °C, where they differ by up to 0.18 eV, or 70% of its mean size."}}, "decomposition_in_the_gas": {"method": "Single points in Gaussian bases in our DFT code, on PBE0-D3(BJ) structures, for the single steps that a search with the learned potential OrbMol-v2 found likeliest. Saddles have transition-state theory's rates, and bonds that break without one a ceiling, from rejoining at every collision. The rates are for 10 Pa of the vapour in 100 Pa of N2, and are forward ones alone, so less is lost where the products rejoin. Surfaces, chains and routes of several steps aren't counted, and can be far faster. Against 5 measured rates of silanes' and aluminium alkyls' eliminations at high pressure, the rates were off by a mean factor of 18.1 in ωB97M-V, 19.8 in PBE0-D3(BJ) and 86.0 in r²SCAN-D4. As free-energy barriers, in ωB97M-V, 8 differences between them of over 0.2 eV (0.68 on average) were 29% off, and 100% had the right sign. So ωB97M-V missed our pass mark (tenfold, with differences under 50% off and 85% right in sign). No transition metal's rate was checked, nor the slowing at low pressure. These rates aren't in the simulation.", "MoO2Br2": {"fastest_at_400_°C": "MoO2Br2 → MoO2Br + Br", "log10 of a ceiling on the calculated channels' forward rate per second at 200, 300 and 400 °C": {"ωB97M-V": [-20.3, -14.4, -10.3], "PBE0-D3(BJ)": [-22.4, -16.1, -11.7], "r²SCAN-D4": [-24.1, -17.5, -12.9], "ωB97M(2)": [-22.9, -16.5, -12.0], "CCSD(T)": [-22.0, -15.8, -11.5]}}, "SiH2I2": {"fastest_at_400_°C": "SiH2I2 → SiHI + HI", "log10 of the calculated channels' forward rate per second at 200, 300 and 400 °C": {"ωB97M-V": [-13.2, -8.7, -5.7], "PBE0-D3(BJ)": [-14.2, -9.5, -6.2], "r²SCAN-D4": [-14.1, -9.3, -6.1], "ωB97M(2)": [-13.8, -9.3, -6.1], "CCSD(T)": [-13.5, -9.0, -5.8]}}}}, "simulated_growth": {"about": "Simulated every 25 °C. Growth is the metal's atoms a nm² in the last cycle, and counts from 0.15. It's unlimited, as in chemical vapour deposition, if it's over 30 or if a dose of the precursor by itself still deposits over a quarter as much after 200 to 1,900 s of it, on the shared steps, which lack any traps or routes that this cycle's add. That deposit may then still be changing, by tenfold or more. What one reactant deposits otherwise is named at about that share, and etching is a net loss of the metal. Such rates assume an endless supply of gas. Self-limited growth needn't be saturated, since the cycle may clear the residues that stop a reactant by itself. A window is where growth is self-limited, the metal's share of the deposit is within 9 at.% of the film's, the precursor doesn't go on depositing with its residues, and no foreign solid is named. One is named only if it's favoured at the end of every dose (in unlimited growth, of the precursor's), among the elements and the incomplete set of compounds, nearly all binary, that were calculated. The face also has to hold over one atom a nm² of each of its foreign elements, even if only in whole ligands, so a solid may be favoured within a window too. Of several, the one that gains most for each of its atoms is named, though another may be more stable. Wherever growth passed those tests as self-limited, up to five cycles were also run with the precursor's dose 100 times as long, and likewise with that of any co-reactant with Al or Zn. The precursor's part of a deposit is its metal, and that co-reactant's is all the rest. Unless that part was then under 4.5 atoms a nm², or under 7.5 times the usual growth, whole runs followed with the dose 10 and 100 times as long, and one that swings gives its mean. A rise from one length to the next is steep if each usual dose's length adds over 0.15 atoms a nm², and over a quarter of the usual growth. Growth doesn't count as self-limited where that part passes 45 atoms a nm² (80 for the precursor on a metal, with a co-reactant of Si or B, or with one of Al or Zn where the precursor alone deposits under 0.15) with or after a steep rise, even if it then levels off. Where the hundredfold dose gave under 45, but over 13.5 and over 22.5 times the usual growth, a dose 1,000 times as long was run too, which counts only if its own rise is steep. All those runs start from the clean face, which a longer dose can poison sooner, so a rise can be missed. The amounts are given up to 400 °C, and not for the further runs. All four functionals put every checked deposition from a halide, a carbonyl or RuO4 too far uphill, by about half of its enthalpy's mean size, so a lack of growth, or etching, may be false even where they agree.", "doubt": "SiO leaves as fast as its vapour pressure in the model allows at 550 to 650 °C in rev-vdW-DF2; 550 to 650 °C in optB88-vdW; 425 to 450 °C in RPBE. That rate is an upper bound, and the pressure can be several powers of ten off, so any etching, onset or end of growth there is unsure. Near or below the simulated amounts of O*, DFT's layers rebuild the face or react, so their saturation is unsure, and a real face may go on reacting.", "rev-vdW-DF2": {"outcomes": {"50 to 550 °C": "no growth of MoSi2, with solid SiO2 favoured", "575 to 625 °C": "self-limited growth, with solid SiO2 favoured", "650 °C": "self-limited growth, with solid SiO2 favoured; a dose converts or removes nearly all of the main solid within reach, so the amounts may depend on that assumed depth"}, "°C": [100, 150, 200, 250, 300, 350, 400], "Mo in a cycle": [0, 0, 0, 0, 0, 0, 0], "Si in a cycle": [0, 0, 0, 0, 0.025, 0, 0], "Mo from the precursor alone": [0, 0, 0, 0, 0, 0, 0], "still_changing_in_the_last_cycle": "325 °C", "earlier_cycles_that_did_grow_where_the_last_doesn't,_if_ten_or_more": {"350 °C": 13}, "at_400_°C_where_the_cycles_give_no_growth": {"left_on_each_nm2": {"O*": 15, "SiO*": 5.7, "Si*": 0.13}, "most_limiting_step": "The face is still slowly filling with O, of which the doses remove less than they bring."}}, "r²SCAN+rVV10": {"outcomes": {"50 to 650 °C": "no growth of MoSi2, with solid SiO2 favoured"}, "°C": [100, 150, 200, 250, 300, 350, 400], "Mo in a cycle": [0, 0, 0, 0, 0, 0.022, 0], "Si in a cycle": [0, 0, 0, 0, 0.0075, 0.044, 0], "Mo from the precursor alone": [0, 0, 0, 0, 0, 0, 0], "still_changing_in_the_last_cycle": "50 and 325 to 375 °C", "at_400_°C_where_the_cycles_give_no_growth": {"left_on_each_nm2": {"O*": 15, "SiO*": 5.7, "Si*": 0.099}}}, "optB88-vdW": {"outcomes": {"50 to 575 °C": "no growth of MoSi2, with solid SiO2 favoured", "600 to 625 °C": "self-limited growth, with solid SiO2 favoured", "650 °C": "self-limited growth, with solid SiO2 favoured; a dose converts or removes nearly all of the main solid within reach, so the amounts may depend on that assumed depth"}, "°C": [100, 150, 200, 250, 300, 350, 400], "Mo in a cycle": [0, 0, 0, 0, 0, 0, 0], "Si in a cycle": [0, 0, 0, 0, 0.056, 0, 0], "Mo from the precursor alone": [0, 0, 0, 0, 0, 0, 0], "still_changing_in_the_last_cycle": "200 and 300 to 350 °C", "earlier_cycles_that_did_grow_where_the_last_doesn't,_if_ten_or_more": {"350 °C": 13, "375 °C": 10}, "at_400_°C_where_the_cycles_give_no_growth": {"left_on_each_nm2": {"O*": 15, "SiO*": 5.6, "Si*": 0.18, "H*": 0.091}, "most_limiting_step": "None was confirmed. Making MoO2Br2* → MoO2Br* + Br* ten times faster both ways raises the growth a few cycles later from 7.9e-08 to 8.5e-07, the most of 36 tried that pile up no residue, but that gain fades. Over the last 20 of 200 more cycles the mean growth is 5.4e-08 with that haste, and 5.6e-09 without. No other step was followed so long."}}, "RPBE": {"outcomes": {"50 to 575 °C": "no growth of MoSi2, with solid SiO2 favoured", "600 to 650 °C": "etching"}, "°C": [100, 150, 200, 250, 300, 350, 400], "Mo in a cycle": [0.01, 0, 0, 0, 0, 0.0074, 0], "Si in a cycle": [-0.0065, 0, 0, 0, 0, 0.0063, -0.016], "Mo from the precursor alone": [0.009, 0, 0.0051, 0, 0, 0, -0.0065], "still_changing_in_the_last_cycle": "225 to 250, 425 and 500 to 525 °C", "where_the_film_loses_almost_only_Si,_which_can't_last": "400 °C", "earlier_cycles_that_did_grow_where_the_last_doesn't,_if_ten_or_more": {"150 °C": 15}, "at_400_°C_where_the_cycles_give_no_growth": {"left_on_each_nm2": {"O*": 13, "MoI*": 2.7, "I*": 0.33, "MoI2*": 0.078}, "most_limiting_step": "SiH2I2* → SiH2I* + I*, in the dose and purge of SiH2I2. Its barrier on the bare face is 0.19 eV. Made ten times faster both ways, it raises the growth a few cycles later from 0.0014 to 0.043, the most of 27 tried that pile up no residue. Over the last 20 of 200 more cycles the mean growth is 0.039 with that haste, and -0.0038 without."}}, "rev-vdW-DF2, if every adsorbate crowds every other": {"50 to 600 °C": "no growth of MoSi2, with solid SiO2 favoured", "625 °C": "self-limited growth, with solid SiO2 favoured", "650 °C": "self-limited growth, with solid SiO2 favoured; a dose converts or removes nearly all of the main solid within reach, so the amounts may depend on that assumed depth"}, "rev-vdW-DF2, if a metal atom can join or leave the film with one halogen, as at a kink": {"50 to 550 °C": "no growth of MoSi2, with solid SiO2 favoured", "575 to 625 °C": "self-limited growth, with solid SiO2 favoured", "650 °C": "self-limited growth, with solid SiO2 favoured; a dose converts or removes nearly all of the main solid within reach, so the amounts may depend on that assumed depth"}}, "one_simulated_cycle": {"about": "Cycle 18 of rev-vdW-DF2's simulation at 575 °C, on each nm². Only the largest amounts are given.", "doses": [{"dose": "MoO2Br2", "gases_given_off_less_taken_up": {"MoO2Br2(g)": -0.26, "SiBr2(g)": 0.22, "SiO(g)": 0.15, "MoOBr2(g)": 0.034, "MoO2Br(g)": 0.0061}, "left_after_its_purge": {"O*": 15, "SiO*": 5.3}, "change_in_solids": {"MoSi2(s)": 0.13}}, {"dose": "SiH2I2", "gases_given_off_less_taken_up": {"SiH2I2(g)": -4.8, "H2(g)": 4.4, "SiI2(g)": 3.7, "I(g)": 1.4, "HI(g)": 0.81, "SiO(g)": 0.32, "I2(g)": 0.054}, "left_after_its_purge": {"O*": 14, "SiO*": 5.4, "Si*": 0.59}, "change_in_solids": {"MoSi2(s)": 0.088}}]}, "simulated_window_up_to_400_°C": {"rev-vdW-DF2": "none", "r²SCAN+rVV10": "none", "optB88-vdW": "none", "RPBE": "none", "agreement": "No functional has one.", "rev-vdW-DF2, if every adsorbate crowds every other": "none", "rev-vdW-DF2, if a metal atom can join or leave the film with one halogen, as at a kink": "none"}}